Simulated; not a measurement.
{"formula": "BeCdSn2As4", "space_group": "I-4", "property": "point defect", "of": {"defect": "C on As's site"}, "method": {"name": "HSE06 supercell at one k-point, with the atoms held where r²SCAN+rVV10 left them after a search in PBEsol, and corrected for its size", "program": "VASP 6.6.1, with our DFT code for the band gap and the permittivities, and pydefect 0.10.1 for the correction"}, "notes": ["Charges from +1 to −1 were calculated, in a supercell of 48 atoms whose images lie 10.9 Å apart. There, at one mean-value k-point, away from Γ, VASP relaxed eight defect structures with PBEsol, and then, with r²SCAN+rVV10, the best at each charge that the defect held. A relaxation stops, often at its first step in the second functional, once it is predicted to gain under 4 meV more in the first or 8 meV in the second, and that gain is counted. One that runs out of steps may have up to 50 meV left. The size correction (after Kumagai and Oba) uses a static permittivity of 13.9 to 14.1 by axis, from our DFT code's perturbation theory with r²SCAN. That functional gives this crystal a direct gap of only 0.51 eV, so the permittivity is a rough one, from a coarse k-mesh that avoids the points of high symmetry.", "Only the nearest neighbours are listed, so longer bonds may be left out.", "A shallow level's depth isn't the hybrid's own, since the model takes its mass and permittivity from the study in r²SCAN.", "The remaining notes are on the crystal's structure and ground state.", "With spin–orbit coupling a gap in r²SCAN+rVV10 is usually too narrow, so it needn't be nearer the real one than the gap without."], "caution": "Some of these results are doubtful; see the notes after them.", "values": {"host_band_gap_eV": 0.83, "stable_charges": [0, -1], "transition_levels": [{"charges": "0/-1", "above_valence_band_eV": 0.02, "below_conduction_band_eV": 0.81, "kind": "shallow acceptor"}]}, "structure": {"cell": {"a": 5.817, "c": 11.733}, "sites": [["Be", "2a", 0, 0, 0], ["Cd", "2c", 0, 0.5, 0.25], ["Sn", "2b", 0, 0, 0.5], ["Sn", "2d", 0, 0.5, 0.75], ["As", "8g", 0.2238, 0.2248, 0.8854]], "relaxed_in": "r²SCAN+rVV10", "starting_structure": "a calculated one from the Open Quantum Materials Database"}, "ground_state": {"method": "r²SCAN+rVV10", "program": "our DFT code", "energy_above_hull_meV_per_atom": 22, "magnetic_order": "none"}, "notes_on_the_results": {"notes": ["VASP then ran HSE06 on two of the defect's structures and on the perfect cell, with the atoms held. Those are the states that were stable in r²SCAN or might become so, and the hybrid hasn't tested any other charge. The valence-band top is the perfect cell's highest level, moved by r²SCAN's step from its k-point to the true top, and the gap of 0.8 eV is HSE06's by our DFT code. These values leave out spin–orbit coupling, which narrows the ground state's gap by 0.10 eV.", "As the Fermi level rises through the gap, the defect's charge goes from 0 to −1. (0/−1) is shallow: no deeper state of its hole was found, and a hydrogen-like model with a calculated band mass of 0.32 free-electron masses binds it by roughly 0.022 eV. No positive state was found to be stable in the gap.", "Counting from the valence-band top, the study from r²SCAN+rVV10's energies, in the same gap, has (0/−1) shallow, about 0.022 eV from the valence-band top by a hydrogen-like model.", "At a charge of −1, it has 1 Be at 1.80 Å, 2 Sn at 2.19 Å and 1 Cd at 2.27 Å, where As had 1 Be at 2.28 Å, 2 Sn at 2.60 to 2.64 Å and 1 Cd at 2.61 Å.", "In HSE06 some of the charge is in a band at a charge of 0, so that state is left out.", "These further numbers aren't settled. A state at a charge of 0 isn't counted, since some of the charge is in a band. If it is counted, then by HSE06's own states, at 0 and −1, (0/−1) lies 0.11 eV inside the valence band. The energy of so spread a hole depends on the cell. At its one k-point, the perfect crystal's highest filled level lies 0.40 eV below the valence-band top, and the hole gains up to 0.11 eV by exchange with itself.", "The remaining notes are on the crystal's structure and ground state.", "In r²SCAN+rVV10, a gap as narrow as this crystal's is often half the real one, or less."], "on_the_method": {"known_error": "Only two deep acceptors' levels were checked, which were 0.06 and 0.13 eV deeper than measured."}}, "run_times": {"this_property": ["Our DFT code, r²SCAN single point, 2 runs (8 atoms): 9 s (4×4×4 k-mesh) and 15 s (200 k-points) on 4 vCPUs (AMD EPYC).", "Our DFT code, r²SCAN single point with band energies, 2 runs (8 atoms, 128 k-points): 10 s (bands at 3 k-points) and 24 s (bands at 97 k-points) on 4 vCPUs (AMD EPYC).", "Our DFT code, HSE06 single point with band energies (8 atoms, 75 k-points, bands at 1 k-point): 44 s on 16 vCPUs (AMD EPYC).", "Our DFT code, r²SCAN single point with band energies (8 atoms, 5×5×5 k-mesh, bands at 4 k-points): 15 s on 4 vCPUs (AMD EPYC).", "Our DFT code, r²SCAN DFPT permittivity and Born charges with their ground state (8 atoms, 4×4×4 k-mesh): 3.2 min on 16 vCPUs (AMD EPYC).", "Our DFT code, r²SCAN DFPT Γ-point phonons with their ground state (8 atoms, 4×4×4 k-mesh): 11 min on 16 vCPUs (AMD EPYC).", "pydefect, finite-size charge corrections, 8 runs: 2 to 3 s each on 4 vCPUs (AMD EPYC), summing to 17 s.", "Its runs, timed or not, include those on the perfect crystal, and the semilocal search for the defect's structures."]}}